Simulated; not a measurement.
{"material": "amorphous Ti₀.₆Hf₀.₄O₂ on monolayer WSe₂", "family": "amorphous insulators on monolayer channels", "design": {"channel": "WSe2", "host": "Ti", "guest": "Hf", "share": 0.4, "nitrogen": 0}, "what": "one periodic stack of amorphous Ti₀.₆Hf₀.₄O₂ and monolayer WSe₂, with two interfaces", "formula": "Hf16Ti24W12H8O84Se24", "method": "A stack is periodic, with one perfect trigonal prismatic sheet of 12 formula units between the two faces of a film of the insulator. The film was melted and quenched alone by the learned potential PET-MAD, with every mass set to 25 u, and four hydrogens on each face, which extra anions balance (two H₂O in an oxide). Restraints kept it within 21 Å, the anions apart, and each hydrogen on an anion near its face. That potential, with D3's dispersion, laid the sheet on the film and set the stack's height. Then r²SCAN+rVV10 relaxed its atoms for up to about eight steps at Γ, and r²SCAN at one other k-point lined up the sheet and the film's middle by the potentials at their atoms. The insulator's edges are medians over 6 cells of the glass alone, which PET-MAD quenched and r²SCAN relaxed. They are from PBE0 with 1/ε∞ of exact exchange, in one snapshot of PET-MAD's zero-point and 300 K vibrations. The sheet is cut from the 2H crystal, as r²SCAN+rVV10 relaxes that. Its edges are the free sheet's in HSE06, each moved as spin–orbit coupling moves r²SCAN's. The code is our DFT code, but for the crystal, the spin–orbit shifts and the glass's ε∞, which are VASP's.", "check_against_measurements": {"summary": "This method failed its check, against 20 barriers for holes by photoemission on MoS₂ and WS₂ of one or more layers. A change of insulator was 1.31 eV off (root mean square), where 0.5 was allowed and predicting no change gives 1.28. The values were 1.0 eV off, and the worst, one each of TiO₂ and ZnO, 2.5 eV. Three changes of channel on silica were 0.95 eV off, against 0.57. Six conduction edges by internal photoemission were from 0.4 eV too low to 1.4 eV too high. These figures are from before hydrogen was tethered to the anions in the melt. The channel's gap, which the barrier for electrons subtracts, is unchecked, as are the density, the permittivity and the bonds.", "properties": {}}, "caveats": ["The barriers rest on the dipoles of the film's faces, which the potential and the assumed amount of hydrogen set, and the standard errors leave that out. The potential feels no long-range field, and nothing keeps a film unpolarised. So a stack's barriers are for the film's middle, between faces whose own can differ by 2 eV. An insulator that is grown on a sheet may meet it quite differently, and its screening of the sheet's gap isn't included.", "A stack has a gap if r²SCAN gives it over 0.3 eV at its one k-point. The others are averaged in, and the mean is unsound if they are the majority.", "By our own rule, a cell is partly crystallised if its cations' strongest Bragg peak is over half a perfect crystal's. Glassy ones have 0.15 to 0.4 of it, and some lie between.", "The hybrid's gaps of these glasses can miss those of real films by about 2 eV either way. Silica's is 9.9 eV against a measured 8.9 (Afanas'ev and Stesmans, 2000).", "The quick quench leaves defects in some films, such as molecules of water, or silicon with under four anions."], "this_stack": {"electron_barrier_ev": 0.245, "hole_barrier_ev": 2.906, "r2scan_gap_at_one_k_point_ev": 1.678}, "mean_of_all_stacks": {"electron_barrier_ev": -0.011, "hole_barrier_ev": 3.162, "percent_with_a_gap": 100.0}, "partly_crystallised": false, "strongest_bragg_peak_of_the_cations": 0.207, "closest_pair_across_without_hydrogen": {"atoms": "Se–O", "angstrom": 3.06}, "hydrogens_on_no_anion": 0, "oxygens_with_two_or_more_hydrogens": 0, "quench_ps": 14.7, "structure_from_learned_potential": {"lattice_angstrom": [[11.424, 0.0, 0.0], [-5.712, 9.894, 0.0], [0.0, 0.0, 24.149]], "sites_fractional": [["W", 0.1962, 0.6892, 0.0696], ["Se", 0.8605, 0.3539, 0.0013], ["Se", 0.86, 0.3553, 0.1385], ["W", 0.361, 0.022, 0.0702], ["Se", 0.0278, 0.6881, 0.0009], ["Se", 0.0282, 0.6883, 0.1369], ["W", 0.1935, 0.1877, 0.0705], ["Se", 0.8602, 0.8554, 0.0012], ["Se", 0.8608, 0.8543, 0.1389], ["W", 0.3613, 0.5222, 0.0704], ["Se", 0.0267, 0.1875, 0.0021], ["Se", 0.0269, 0.1889, 0.1394], ["W", 0.5274, 0.8555, 0.0703], ["Se", 0.1952, 0.522, 0.002], ["Se", 0.1945, 0.5222, 0.1387], ["W", 0.5267, 0.3542, 0.0702], ["Se", 0.1945, 0.0224, 0.0011], ["Se", 0.1933, 0.0208, 0.139], ["W", 0.6939, 0.6884, 0.07], ["Se", 0.3599, 0.3545, 0.0016], ["Se", 0.3604, 0.3549, 0.1392], ["W", 0.86, 0.0213, 0.0706], ["Se", 0.5273, 0.6886, 0.0014], ["Se", 0.5278, 0.6888, 0.1392], ["W", 0.6927, 0.1879, 0.0701], ["Se", 0.3618, 0.8561, 0.0008], ["Se", 0.3606, 0.8551, 0.1392], ["W", 0.8595, 0.5207, 0.0695], ["Se", 0.527, 0.1883, 0.001], ["Se", 0.527, 0.1884, 0.1396], ["W", 0.0275, 0.8558, 0.0694], ["Se", 0.693, 0.521, 0.0012], ["Se", 0.694, 0.5215, 0.1385], ["W", 0.0274, 0.3552, 0.0703], ["Se", 0.6941, 0.0217, 0.0013], ["Se", 0.6935, 0.0219, 0.1394], ["Ti", 0.7482, 0.6038, 0.4617], ["Ti", 0.3008, 0.3613, 0.6262], ["Ti", 0.8059, 0.9505, 0.6895], ["Ti", 0.3501, 0.8713, 0.5335], ["O", 0.9422, 0.7517, 0.4927], ["O", 0.646, 0.5464, 0.6696], ["O", 0.9996, 0.5085, 0.7703], ["O", 0.9282, 0.63, 0.2558], ["Hf", 0.9859, 0.2401, 0.6076], ["Hf", 0.9806, 0.3636, 0.8274], ["Hf", 0.6498, 0.121, 0.7697], ["O", 0.6338, 0.5486, 0.3113], ["O", 0.2188, 0.1223, 0.7625], ["Ti", 0.5707, 0.6687, 0.6051], ["O", 0.6605, 0.11, 0.3586], ["O", 0.9921, 0.8903, 0.6024], ["O", 0.4023, 0.5917, 0.6528], ["Ti", 0.2593, 0.6071, 0.6282], ["Ti", 0.6586, 0.378, 0.6777], ["O", 0.6055, 0.5383, 0.4133], ["O", 0.9365, 0.5989, 0.5787], ["O", 0.8622, 0.5776, 0.4101], ["O", 0.2684, 0.9222, 0.745], ["Ti", 0.3003, 0.5758, 0.3768], ["O", 0.0951, 0.7926, 0.3445], ["O", 0.8408, 0.0528, 0.6315], ["O", 0.2114, 0.7762, 0.468], ["O", 0.134, 0.1886, 0.6139], ["O", 0.8488, 0.518, 0.6829], ["O", 0.3936, 0.0181, 0.4053], ["Ti", 0.9326, 0.4072, 0.6923], ["O", 0.8024, 0.2065, 0.8215], ["O", 0.4272, 0.9772, 0.5937], ["O", 0.275, 0.6995, 0.5634], ["O", 0.4975, 0.2979, 0.7153], ["Ti", 0.9393, 0.4655, 0.4197], ["O", 0.2064, 0.4033, 0.3247], ["Ti", 0.0253, 0.3801, 0.3216], ["O", 0.0379, 0.4315, 0.2491], ["O", 0.351, 0.5614, 0.4473], ["O", 0.4532, 0.6207, 0.3383], ["O", 0.6364, 0.7786, 0.6749], ["O", 0.6995, 0.4674, 0.5104], ["O", 0.2788, 0.3465, 0.6996], ["Hf", 0.7694, 0.0205, 0.3612], ["O", 0.9097, 0.4481, 0.3376], ["O", 0.8964, 0.3585, 0.617], ["O", 0.5342, 0.2655, 0.4178], ["O", 0.5169, 0.9189, 0.7999], ["Ti", 0.6386, 0.7179, 0.342], ["O", 0.9572, 0.1982, 0.3364], ["O", 0.0962, 0.466, 0.3947], ["Hf", 0.8869, 0.6862, 0.6396], ["O", 0.504, 0.1532, 0.8047], ["O", 0.2951, 0.7314, 0.3674], ["O", 0.1517, 0.1984, 0.4174], ["O", 0.5551, 0.7761, 0.5587], ["O", 0.6386, 0.8273, 0.402], ["Hf", 0.1628, 0.6992, 0.7397], ["O", 0.5024, 0.9355, 0.4836], ["O", 0.758, 0.067, 0.4466], ["O", 0.7215, 0.7396, 0.4875], ["O", 0.6931, 0.9818, 0.733], ["O", 0.6485, 0.3429, 0.6051], ["O", 0.8562, 0.7953, 0.7103], ["O", 0.9085, 0.2414, 0.5313], ["Ti", 0.1617, 0.2257, 0.3452], ["Ti", 0.3931, 0.1371, 0.7507], ["Ti", 0.1259, 0.2261, 0.7373], ["O", 0.3436, 0.7834, 0.6779], ["O", 0.1804, 0.4273, 0.6035], ["O", 0.3067, 0.6798, 0.7752], ["O", 0.629, 0.2107, 0.5179], ["Hf", 0.5129, 0.295, 0.537], ["Ti", 0.5348, 0.3911, 0.3645], ["O", 0.0629, 0.378, 0.9006], ["Hf", 0.488, 0.777, 0.7389], ["O", 0.1514, 0.3125, 0.5055], ["O", 0.7432, 0.5659, 0.7803], ["O", 0.2364, 0.0248, 0.6593], ["Ti", 0.2454, 0.8471, 0.3991], ["O", 0.1507, 0.9591, 0.4162], ["O", 0.7465, 0.2857, 0.717], ["Hf", 0.0887, 0.927, 0.7255], ["O", 0.9096, 0.4895, 0.8672], ["Hf", 0.8222, 0.3694, 0.5391], ["O", 0.3687, 0.2485, 0.5961], ["Hf", 0.6052, 0.1268, 0.4366], ["O", 0.6586, 0.3582, 0.3233], ["Hf", 0.3167, 0.147, 0.4316], ["Hf", 0.6466, 0.8725, 0.4837], ["O", 0.1821, 0.8665, 0.5576], ["Ti", 0.3554, 0.952, 0.6635], ["Ti", 0.8881, 0.8579, 0.5382], ["Hf", 0.1942, 0.0551, 0.5775], ["O", 0.8026, 0.3135, 0.4431], ["O", 0.0605, 0.0363, 0.5147], ["O", 0.0389, 0.7639, 0.7862], ["Ti", 0.6821, 0.6505, 0.7319], ["O", 0.9176, 0.9911, 0.4079], ["O", 0.8587, 0.6997, 0.8771], ["O", 0.7062, 0.8719, 0.3028], ["O", 0.7544, 0.7181, 0.5894], ["O", 0.3513, 0.2706, 0.3534], ["O", 0.9884, 0.042, 0.7212], ["O", 0.0856, 0.0508, 0.3168], ["O", 0.0706, 0.7694, 0.6783], ["O", 0.4974, 0.0725, 0.7022], ["O", 0.102, 0.2978, 0.7975], ["O", 0.3945, 0.3332, 0.4776], ["O", 0.3476, 0.1021, 0.5108], ["O", 0.1143, 0.5611, 0.6757], ["Hf", 0.8213, 0.5724, 0.3253], ["Ti", 0.3233, 0.4368, 0.5003], ["Ti", 0.8942, 0.6196, 0.8193], ["O", 0.8426, 0.7586, 0.3495], ["O", 0.8255, 0.9766, 0.5253], ["Hf", 0.9779, 0.1373, 0.4767], ["O", 0.5625, 0.6707, 0.7731], ["O", 0.0013, 0.2853, 0.6956], ["O", 0.4394, 0.4918, 0.5661], ["O", 0.9923, 0.5209, 0.4937], ["Ti", 0.0065, 0.9173, 0.3684], ["Ti", 0.0562, 0.7012, 0.5234], ["H", 0.6729, 0.2833, 0.3333], ["H", 0.9236, 0.692, 0.2302], ["H", 0.0986, 0.7587, 0.3083], ["H", 0.0022, 0.4908, 0.2412], ["H", 0.128, 0.3482, 0.9016], ["H", 0.7728, 0.6953, 0.8807], ["H", 0.4359, 0.8972, 0.82], ["H", 0.8845, 0.4817, 0.9057]]}, "structure_after_r2scan": {"lattice_angstrom": [[11.424, 0.0, 0.0], [-5.712, 9.894, 0.0], [0.0, 0.0, 24.149]], "sites_fractional": [["W", 0.2236, 0.7374, 0.074], ["Se", 0.8894, 0.404, 0.0048], ["Se", 0.8874, 0.4041, 0.1421], ["W", 0.3888, 0.0706, 0.0741], ["Se", 0.0568, 0.738, 0.0047], ["Se", 0.0566, 0.7385, 0.142], ["W", 0.2226, 0.2371, 0.0749], ["Se", 0.8888, 0.9048, 0.0049], ["Se", 0.8892, 0.9038, 0.1436], ["W", 0.3891, 0.571, 0.0745], ["Se", 0.0558, 0.2365, 0.0062], ["Se", 0.0556, 0.2381, 0.1439], ["W", 0.5561, 0.9043, 0.0744], ["Se", 0.2233, 0.5711, 0.0051], ["Se", 0.2227, 0.5712, 0.1437], ["W", 0.5552, 0.4036, 0.0742], ["Se", 0.2227, 0.0716, 0.0049], ["Se", 0.2222, 0.07, 0.1436], ["W", 0.7224, 0.7377, 0.0742], ["Se", 0.3882, 0.4037, 0.0053], ["Se", 0.3895, 0.4043, 0.1438], ["W", 0.8886, 0.0704, 0.0747], ["Se", 0.5554, 0.7373, 0.0052], ["Se", 0.5561, 0.7376, 0.1436], ["W", 0.7214, 0.2368, 0.0737], ["Se", 0.3898, 0.9043, 0.0049], ["Se", 0.3894, 0.9041, 0.1434], ["W", 0.8885, 0.571, 0.0734], ["Se", 0.5549, 0.2372, 0.0047], ["Se", 0.5556, 0.2371, 0.1433], ["W", 0.0558, 0.905, 0.0737], ["Se", 0.7212, 0.5703, 0.0048], ["Se", 0.7222, 0.5707, 0.143], ["W", 0.0564, 0.4049, 0.0742], ["Se", 0.7227, 0.0703, 0.0049], ["Se", 0.722, 0.0712, 0.1436], ["Ti", 0.7317, 0.5868, 0.4606], ["Ti", 0.312, 0.34, 0.6271], ["Ti", 0.8169, 0.9493, 0.6824], ["Ti", 0.333, 0.8661, 0.5303], ["O", 0.9258, 0.7316, 0.4906], ["O", 0.6589, 0.5416, 0.671], ["O", 0.0144, 0.4895, 0.762], ["O", 0.9186, 0.6081, 0.2585], ["Hf", 0.9994, 0.243, 0.5956], ["Hf", 0.9849, 0.3576, 0.8247], ["Hf", 0.655, 0.1106, 0.7654], ["O", 0.6074, 0.5228, 0.3117], ["O", 0.223, 0.1146, 0.7603], ["Ti", 0.5714, 0.6516, 0.6046], ["O", 0.637, 0.0881, 0.3584], ["O", 0.9783, 0.8804, 0.6036], ["O", 0.4151, 0.6038, 0.6563], ["Ti", 0.271, 0.6095, 0.6239], ["Ti", 0.6666, 0.3657, 0.6759], ["O", 0.5821, 0.5167, 0.4145], ["O", 0.9309, 0.5902, 0.5783], ["O", 0.8418, 0.559, 0.407], ["O", 0.2732, 0.9152, 0.7422], ["Ti", 0.2762, 0.5509, 0.3814], ["O", 0.0807, 0.7786, 0.3419], ["O", 0.8588, 0.058, 0.6258], ["O", 0.1942, 0.7632, 0.4656], ["O", 0.1427, 0.1845, 0.6124], ["O", 0.8534, 0.5052, 0.6821], ["O", 0.3729, 0.0029, 0.4039], ["Ti", 0.9422, 0.3943, 0.6883], ["O", 0.8057, 0.2008, 0.8175], ["O", 0.412, 0.9706, 0.5901], ["O", 0.2679, 0.6949, 0.5593], ["O", 0.5087, 0.2973, 0.716], ["Ti", 0.9142, 0.4441, 0.4183], ["O", 0.1847, 0.3804, 0.3283], ["Ti", 0.0044, 0.3601, 0.3217], ["O", 0.0312, 0.4239, 0.2515], ["O", 0.3148, 0.5284, 0.4548], ["O", 0.4283, 0.5901, 0.3443], ["O", 0.6528, 0.7758, 0.6689], ["O", 0.6858, 0.4509, 0.5087], ["O", 0.2896, 0.3419, 0.6995], ["Hf", 0.7443, 0.9968, 0.3598], ["O", 0.8838, 0.4216, 0.3371], ["O", 0.9112, 0.3576, 0.6108], ["O", 0.5063, 0.2496, 0.4243], ["O", 0.5204, 0.9082, 0.7906], ["Ti", 0.6153, 0.6935, 0.342], ["O", 0.9341, 0.1761, 0.3363], ["O", 0.0729, 0.4475, 0.3946], ["Hf", 0.8846, 0.6743, 0.6406], ["O", 0.5091, 0.1412, 0.8025], ["O", 0.2777, 0.7092, 0.3695], ["O", 0.1259, 0.1806, 0.4195], ["O", 0.5383, 0.7465, 0.5568], ["O", 0.6173, 0.8045, 0.4017], ["Hf", 0.1659, 0.687, 0.7349], ["O", 0.4847, 0.9175, 0.4818], ["O", 0.7372, 0.0445, 0.445], ["O", 0.7062, 0.722, 0.4853], ["O", 0.7019, 0.9789, 0.7251], ["O", 0.6525, 0.3331, 0.6024], ["O", 0.8644, 0.7891, 0.7119], ["O", 0.8753, 0.212, 0.5283], ["Ti", 0.1351, 0.2026, 0.3465], ["Ti", 0.4001, 0.1336, 0.7499], ["Ti", 0.1292, 0.2189, 0.7339], ["O", 0.3453, 0.7817, 0.6718], ["O", 0.2144, 0.4313, 0.5921], ["O", 0.314, 0.6704, 0.7664], ["O", 0.6087, 0.1908, 0.5172], ["Hf", 0.5006, 0.2826, 0.5353], ["Ti", 0.5097, 0.3707, 0.3663], ["O", 0.0706, 0.3931, 0.898], ["Hf", 0.4937, 0.7657, 0.7286], ["O", 0.1089, 0.2816, 0.5122], ["O", 0.7525, 0.5676, 0.785], ["O", 0.2259, 0.0094, 0.6577], ["Ti", 0.2287, 0.8308, 0.3963], ["O", 0.1285, 0.9401, 0.4148], ["O", 0.7552, 0.271, 0.7099], ["Hf", 0.0915, 0.9181, 0.7256], ["O", 0.9195, 0.4943, 0.8629], ["Hf", 0.804, 0.3462, 0.5382], ["O", 0.371, 0.222, 0.5997], ["Hf", 0.582, 0.1074, 0.4362], ["O", 0.6324, 0.3325, 0.3268], ["Hf", 0.2886, 0.1277, 0.4339], ["Hf", 0.6264, 0.8502, 0.4832], ["O", 0.1604, 0.8486, 0.5557], ["Ti", 0.3549, 0.949, 0.6623], ["Ti", 0.8772, 0.8401, 0.537], ["Hf", 0.1818, 0.0364, 0.5768], ["O", 0.7773, 0.2923, 0.4415], ["O", 0.044, 0.0184, 0.5142], ["O", 0.0468, 0.7524, 0.7859], ["Ti", 0.6921, 0.6454, 0.7335], ["O", 0.895, 0.9673, 0.4053], ["O", 0.8829, 0.7308, 0.88], ["O", 0.6772, 0.846, 0.3021], ["O", 0.7505, 0.696, 0.5859], ["O", 0.3257, 0.2481, 0.357], ["O", 0.9945, 0.0364, 0.7174], ["O", 0.0627, 0.0298, 0.3159], ["O", 0.0704, 0.7585, 0.6775], ["O", 0.5015, 0.0728, 0.6983], ["O", 0.0974, 0.2822, 0.7947], ["O", 0.3528, 0.3062, 0.4865], ["O", 0.3297, 0.0791, 0.5102], ["O", 0.1235, 0.5549, 0.6675], ["Hf", 0.7951, 0.5452, 0.3232], ["Ti", 0.2866, 0.4137, 0.5115], ["Ti", 0.9016, 0.633, 0.826], ["O", 0.8183, 0.7335, 0.3473], ["O", 0.8054, 0.9518, 0.5239], ["Hf", 0.9481, 0.109, 0.4742], ["O", 0.5689, 0.6687, 0.769], ["O", 0.0198, 0.2833, 0.687], ["O", 0.4508, 0.4682, 0.5715], ["O", 0.9716, 0.4996, 0.492], ["Ti", 0.9852, 0.8937, 0.3659], ["Ti", 0.0412, 0.6816, 0.5211], ["H", 0.6453, 0.2556, 0.3352], ["H", 0.9252, 0.6672, 0.2285], ["H", 0.0675, 0.7294, 0.3076], ["H", 0.996, 0.4846, 0.2445], ["H", 0.1324, 0.3622, 0.9072], ["H", 0.8007, 0.7261, 0.8926], ["H", 0.4397, 0.8858, 0.8111], ["H", 0.9183, 0.49, 0.903]]}, "definitions": "The barrier for holes is the channel's valence edge less the insulator's, and that for electrons is the insulator's conduction edge less the channel's. By our own rule, the glass's valence edge passes over one filled level for every 20 anions, which in oxides usually puts it 0.2 to 0.7 eV under the highest, and with nitrogen can put it further. Its conduction edge passes over up to as many empty levels that are spread over fewer than ten atoms.", "run_times": ["r²SCAN and HSE06 on the channel in our DFT code, 2 runs (3 to 12 atoms): 24 to 45 s each on 16 vCPUs (AMD EPYC, Intel Xeon).", "melt, quench and vibrations of the glass with PET-MAD, 6 runs (105 atoms): 894 to 1,101 s each on 4 vCPUs (Intel Xeon).", "r²SCAN relaxation of the glass in our DFT code, 6 runs (105 atoms): 194 to 494 s each on 16 vCPUs (AMD EPYC).", "levels of the glass in our DFT code, once with HSE06 and twice with dielectric-dependent PBE0, 6 runs (105 atoms): 345 to 821 s each on 16 vCPUs (AMD EPYC, Intel Xeon).", "melt and quench of the film with PET-MAD, 16 runs (132 atoms): 2,167 to 2,782 s each on 4 vCPUs (AMD EPYC).", "relaxation of the sheet on the film with PET-MAD and D3, 16 runs (168 atoms): 325 to 737 s each on 4 vCPUs (AMD EPYC, Intel Xeon).", "r²SCAN+rVV10 relaxation of the stack in our DFT code, 16 runs (168 atoms): 107 to 567 s each on 16 vCPUs (AMD EPYC, Intel Xeon)."]}